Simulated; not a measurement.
{"formula": "Ba2TiO4", "space_group": "P2_1/c", "property": "point defect", "of": {"defect": "interstitial Ba"}, "method": {"name": "r²SCAN supercell at one k-point, searched from several starting structures in PBEsol, relaxed in VASP, given its energies by single points in our DFT code, corrected for its size, and set against HSE06's band edges, with VASP's changes of energy in a larger supercell of 112 atoms", "program": "VASP 6.6.1 for the supercells' structures, with our DFT code for their energies, our DFT code for the band edges and the permittivity, and pydefect 0.10.1 for the correction", "known_error": "This sort of defect wasn't checked systematically, but donors' levels deeper than 0.1 eV were 0.4 eV from measured ones on average, and anion vacancies' 0.6 eV; formation energies were 0.5 eV off for Schottky and Frenkel pairs, nearly all in halides, and a like calculation of neutral oxygen vacancies was 0.8 eV off; those tests had no larger supercell. All those tests but the oxygen vacancies' had VASP's energies for the supercells, and not our DFT code's. The cells weren't relaxed again in our DFT code, which would usually change the energies only slightly. A capture's relaxation and emission peak are more sensitive to that."}, "notes": ["Charges from +2 to 0 were calculated, in a supercell of 56 atoms whose images lie 9.8 Å apart. There, at one mean-value k-point, away from Γ, VASP relaxed 39 defect structures with PBEsol, and then, with r²SCAN, the best at each charge that the defect held. A relaxation stops, often at its first step in the second functional, once it is predicted to gain under 4 meV more in the first or 8 meV in the second, and that gain is counted. One that runs out of steps may have up to 50 meV left. The size correction (after Kumagai and Oba) uses a static permittivity of 13.0 to 16.5 by axis.", "Each charge's spin was chosen at a k-point that splits degenerate levels, and in PBEsol unless another came close there, so a higher one may be the true one. Only its likeliest places were calculated, so a lower one may have been missed. Only the nearest neighbours are listed, so longer bonds may be left out. In such a compound of Ti, HSE06's gap may be too wide as well as too narrow, and the levels' depths err with it. The edges' error also passes into the formation energies of charged states, and of those with a shallow or localised carrier.", "The remaining notes are on the crystal's structure and ground state.", "In a wide-gap oxide of Ti, V, Nb, Ta, Mo or W, the gap in r²SCAN is typically 0 to 15% below the measured edge of absorption, by our tests."], "caution": "Some of these results are doubtful; see the notes after them.", "values": {"host_band_gap_eV": 5.74, "stable_charges": [2, 1, 0], "further_charges_may_be_stable": true, "transition_levels": [{"charges": "+2/+1", "above_valence_band_eV": 4.23, "below_conduction_band_eV": 1.51, "kind": "electron localised at the defect"}, {"charges": "+1/0", "above_valence_band_eV": null, "below_conduction_band_eV": null}], "formation_energy_with_fermi_level_at_valence_band_top_eV": {"+2": -5.19, "+1": -0.96, "0": 4.43}, "formation_energy_with_fermi_level_in_mid_gap_eV": 0.55, "growth_for_these_energies": {"favours_the_defect": "most", "chemical_potentials_from_elements_at_0_K_eV": {"Ba": 0.0}, "in_equilibrium_with": ["elemental Ba"]}, "opposite_growth": {"chemical_potentials_from_elements_at_0_K_eV": {"Ba": -4.86}, "in_equilibrium_with": ["O₂ gas at 1000 K and 1 bar", "solid BaTiO₃ from the Materials Project"], "adds_to_formation_energy_eV": 4.86}, "unpaired_electrons": {"+2": 0, "+1": 1, "0": null}}, "structure": {"cell": {"a": 6.148, "b": 7.682, "c": 11.873, "beta": 117.45}, "sites": [["Ba", "4e", 0.0251, -0.0011, 0.3007], ["Ba", "4e", 0.3069, 0.1594, 0.0743], ["Ti", "4e", 0.3434, 0.72, 0.0828], ["O", "4e", 0.1424, 0.6755, 0.6375], ["O", "4e", 0.2591, 0.6813, 0.4281], ["O", "4e", 0.2791, 0.0091, 0.5655], ["O", "4e", 0.3336, 0.2397, 0.8116]], "relaxed_in": "r²SCAN", "starting_structure": "a measured one from the Crystallography Open Database"}, "ground_state": {"method": "r²SCAN", "program": "our DFT code", "energy_above_hull_meV_per_atom": 0, "magnetic_order": "none"}, "notes_on_the_results": {"notes": ["Aligned by the mean electrostatic potential, HSE06's valence-band top lies 0.70 eV below r²SCAN's, and its conduction-band bottom 0.29 eV above r²SCAN's, whose gap is 4.75 eV with the supercell's settings. Unless it is said below, a deep level stays put while those edges move, so its depth changes by that edge's shift.", "The formation energies and levels are from single points in our DFT code with r²SCAN, at the same k-point, on the structures that VASP relaxed: the perfect cell's and the defect's at charges of +2, +1 and 0, and also as the trapped electron distorts it. The elements' energies are our DFT code's too, as the chemical potentials are. The structures, the spins, the orbitals that decide which states count, the changes in the larger supercell and the relaxation that follows a capture are VASP's. So are r²SCAN's own gap and band edges above, and the energy by which the perfect crystal traps a carrier, which therefore compares only roughly with the energies here.", "With r²SCAN, VASP also relaxed the states that are stable or nearly so in a larger supercell, of 112 atoms whose images lie 13.1 Å apart, and corrected them likewise. That changed their energies by −0.20 eV at +2, −0.02 eV at +1 with the electron trapped, −0.13 eV at +1 with the electron trapped in another way and −0.07 eV at 0. The results include those changes, while the structures, the relaxation that follows a capture and any other state's energy are the first cell's. Counting from the valence-band top, the first cell alone gave (+2/+1) at 4.07 eV; (+1/0) unsettled at 5.42 eV. A still larger cell might move (+2/+1) and the formation energy by up to as much again, either way.", "At the level (+2/+1) the electron is localised on a single Ti (one with 4 O neighbours). Its energy is taken from the orbital that it fills, in the distorted cell with that orbital empty, since r²SCAN would spread it out, and moves with the conduction-band bottom from r²SCAN to HSE06. The level (+1/0) isn't settled, since if the localised electron comes out too deep, it comes out too near the conduction band. The crossing (+2/0) doesn't depend on that, and lies 4.81 eV above the valence-band top.", "At a charge of +2, it has 6 O at 2.46 to 2.76 Å, and 2 Ba atoms have moved 0.7 to 0.8 Å away from it. At a charge of 0, it has 6 O at 2.51 to 2.88 Å, 1 Ti at 2.92 Å and 1 Ba at 2.95 Å, and one Ba atom has moved 0.9 Å away from it. At a charge of +1 the defect has the localised electron. 68% of its orbital is on one Ti, with 12% on one Ba nearby. The Ti's 4 bonds to O, of 1.78 to 1.85 Å, lengthen by between 0.03 and 0.11 Å.", "No figures are given for its capture of a hole at a charge of +1, since the larger supercell changed the energies of the two charges, but the atoms' relaxation between them was calculated only in the smaller one.", "At a charge of +2 and 0 at least one starting structure didn't settle, or rearranged the whole cell, and is left out. The spin isn't settled, since in the first supercell, with two unpaired electrons the charge of 0 lies only about 0.14 eV higher than with none. No run was made at a negative charge, since the search stops where PBEsol shows no level of the defect's own for more electrons, so such a state isn't ruled out.", "By this method an electron also traps itself in the perfect crystal, by 0.67 eV, so no more than the rest of its depth binds it to the defect.", "These numbers aren't settled, and are only for information. Counted from the valence-band top, the runs put the level (+1/0) at 5.39 eV.", "O₂ is taken as no richer than at 1000 K and 1 bar, and all else is at 0 K. With the Fermi level less than 2.59 eV above the valence-band top its energy is below zero, so it would form until it had pushed the Fermi level back."]}, "run_times": {"this_property": ["Our DFT code, r²SCAN single point, 6 runs: from 14 s (28 atoms, 24 k-points) to 48 s (57 atoms, 1 k-point, spin-polarised, charged cell) on 4 vCPUs, summing to 3.3 min.", "Our DFT code, HSE06 single point with band energies (28 atoms, 12 k-points, bands at 7 k-points): 4.8 min on 16 vCPUs (AMD EPYC).", "Our DFT code, r²SCAN single point with band energies (28 atoms, 40 k-points, bands at 4 k-points): 10 s on 16 vCPUs (AMD EPYC).", "Our DFT code, r²SCAN DFPT Γ-point phonons, permittivity and Born charges with their ground state (28 atoms, 24 k-points, further k-points of its own for the field's response): 1.8 min on 16 vCPUs (AMD EPYC).", "pydefect, finite-size charge corrections, 35 runs: 2 to 4 s each on 4 vCPUs, summing to 82 s.", "Our DFT code, r²SCAN single point with band energies (28 atoms, 40 k-points, bands at 12 k-points): 30 s on 4 vCPUs (Intel Xeon).", "Its runs, timed or not, include those on the perfect crystal, and any on an element, but not those behind its hull of competing phases."]}}